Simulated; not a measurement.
{"formula": "Ti4PdAg", "space_group": "P4/mmm", "property": "Bader charges", "method": {"name": "r²SCAN, with Bader's analysis of the density", "program": "our DFT code", "known_error": "In our tests on over 100 crystals, our DFT code's and VASP's mean charges of an element differed by 0.01 e in the median, and by about 0.3 e at most, in perchlorates, where our DFT code's match a calculation with all the electrons."}, "notes": ["A Bader charge is not an oxidation state: in a salt it's usually smaller, and in an alloy it also counts how the atoms share the space.", "Our own script averages the atoms' charges, and gives any maximum of the density on a bond between two like atoms of a non-metal or metalloid to those atoms.", "Electrons between the atoms, as in an electride, count as an atom's unless the density has a maximum there."], "caution": "Some of these results are doubtful; see the notes after them.", "structure": {"cell": {"a": 2.932, "c": 11.552}, "sites": [["Ti", "2g", 0, 0, 0.3229], ["Ti", "2h", 0.5, 0.5, 0.1601], ["Pd", "1a", 0, 0, 0], ["Ag", "1d", 0.5, 0.5, 0.5]], "relaxed_in": "r²SCAN", "starting_structure": "a calculated one from the Open Quantum Materials Database"}, "values": {"mean_charges_e": {"Ti": null, "Pd": -1.28, "Ag": -0.99}, "mean_basin_volumes_Å3": {"Ti": 13.5, "Pd": 20.8, "Ag": 21.9}, "electrons_outside_the_atoms_per_formula_unit": null}, "ground_state": {"method": "r²SCAN", "program": "our DFT code", "energy_above_hull_meV_per_atom": 6, "magnetic_order": "none"}, "notes_on_the_results": {"notes": ["The density has maxima away from the nuclei, whose 0.60 electrons per formula unit belong to no atom.", "Some are so faint that a small change of the density could remove them. Ti has +0.72 e with them and about +0.57 without, so its charge is not settled.", "The basins leave out 3% of the cell, where the density is under 0.001 electrons per bohr³ or belongs to no atom."]}, "run_times": {"this_property": ["Our DFT code, r²SCAN single point with Bader charges (6 atoms, 864 k-points): 30 s on 4 vCPUs (Intel Xeon)."]}}